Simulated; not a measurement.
{"formula": "CsReCl2F6", "space_group": "P2_1/c", "property": "Bader charges", "method": {"name": "r²SCAN, with Bader's analysis of the density", "program": "our DFT code", "known_error": "In our tests on over 100 crystals, our DFT code's and VASP's mean charges of an element differed by 0.01 e in the median, and by about 0.3 e at most, in perchlorates, where our DFT code's match a calculation with all the electrons."}, "notes": ["A Bader charge is not an oxidation state: in a salt it's usually smaller, and in an alloy it also counts how the atoms share the space.", "Our own script averages the atoms' charges, and gives any maximum of the density on a bond between two like atoms of a non-metal or metalloid to those atoms.", "The values leave out spin–orbit coupling.", "The remaining notes are on the crystal's structure and ground state.", "The magnetic orders were compared without spin–orbit coupling, which is strong on Re, and can change which is lowest.", "r²SCAN can choose the wrong magnetic order, or give one to a crystal that really has none."], "caution": "The crystal's structure or ground state is in some doubt; see the notes after the results.", "structure": {"cell": {"a": 7.946, "b": 6.863, "c": 9.168, "beta": 122.56}, "sites": [["Cs", "2a", 0, 0, 0], ["Re", "2d", 0.5, 0, 0.5], ["Cl", "4e", 0.1086, 0.0113, 0.6248], ["F", "4e", 0.2834, 0.1854, 0.4068], ["F", "4e", 0.318, 0.703, 0.9496], ["F", "4e", 0.4454, 0.5198, 0.7742]], "relaxed_in": "r²SCAN", "starting_structure": "a calculated one from the Alexandria database"}, "values": {"mean_charges_e": {"Cs": 0.94, "Re": 2.92, "Cl": 0.01, "F": -0.65}, "mean_basin_volumes_Å3": {"Cs": 37.2, "Re": 10.1, "Cl": 27.1, "F": 16.7}}, "ground_state": {"method": "r²SCAN", "program": "our DFT code", "energy_above_hull_meV_per_atom": 51, "magnetic_order": "ferromagnetic", "kind_of_order_is_decided_in_this_method": false}, "notes_on_the_results": {"notes": ["The basins leave out 4% of the cell, where the density is under 0.001 electrons per bohr³.", "The remaining notes are on the crystal's structure and ground state.", "The crystal's relaxation moved far from the starting structure.", "The magnetic order is undecided, since the lowest states are too close to rank with confidence.", "Without a U, the gap in r²SCAN of a compound with moments on an open d shell can be several times too narrow."]}, "run_times": {"this_property": ["Our DFT code, r²SCAN single point with Bader charges (20 atoms, 90 k-points, spin-polarised): 41 s on 16 vCPUs (Intel Xeon)."]}}